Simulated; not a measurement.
{"material": "amorphous In₅₅Zn₂₆W₁₉ oxide", "nominal_atomic_percent": {"In": 20.72, "O": 62.34, "W": 7.16, "Zn": 9.79}, "how_its_cells_were_made": "The learned potential PET-MAD-S 1.6 cooled 6 melts of about 98 atoms (starting temperature 3000 to 3500 K) at 65 to 77 K/ps, with its pressure corrected to DFT's, to 45% of their starting temperature, and then to 300 K in a few ps. VASP, in r²SCAN+rVV10 without spin, then relaxed each glass's atoms and volume at 0 K. Springs kept the hot anions from pairing. So fast a quench leaves more disorder than a real glass has, and the composition may really crystallise or unmix.", "cell": "Number 4 of 6. One cell's values scatter about the glass's.", "atoms_in_the_cell": {"In": 22, "O": 64, "W": 7, "Zn": 10}, "structure": {"method": "A learned potential's quench, last relaxed in r²SCAN+rVV10 by our DFT code.", "cubic_cell_side_angstrom": 11.14, "positions_angstrom": {"In": [[7.41, 3.5, 2.3], [4.25, 1.17, 7.16], [6.7, 8.94, 4.14], [0.82, 9.25, 3.84], [8.21, 6.04, 7.3], [0.49, 1.18, 6.19], [9.12, 6.55, 4.12], [9.68, 9.23, 6.24], [10.0, 7.65, 9.65], [7.75, 2.53, 8.15], [2.39, 4.72, 0.29], [3.91, 6.14, 7.58], [7.26, 0.72, 5.54], [9.63, 1.69, 0.03], [9.05, 3.37, 5.23], [8.64, 9.39, 1.57], [9.62, 0.62, 3.42], [1.35, 6.03, 2.95], [7.97, 4.89, 10.54], [6.01, 4.94, 5.02], [4.01, 7.43, 4.57], [4.24, 7.3, 11.0]], "O": [[8.95, 1.75, 6.53], [8.09, 7.88, 2.87], [6.75, 10.15, 2.34], [1.09, 4.24, 1.87], [10.7, 11.03, 10.69], [6.26, 9.64, 6.13], [5.39, 3.42, 3.43], [10.15, 5.66, 10.59], [2.66, 1.89, 3.37], [8.03, 1.98, 3.83], [9.71, 9.44, 8.32], [8.67, 8.93, 10.75], [3.47, 2.98, 0.03], [8.35, 7.64, 5.8], [0.36, 4.14, 7.37], [11.05, 7.57, 5.48], [10.37, 9.9, 2.59], [0.07, 0.69, 8.13], [1.86, 9.92, 2.13], [6.94, 5.17, 1.13], [2.48, 0.5, 6.34], [8.42, 10.35, 4.74], [10.91, 1.46, 1.87], [1.14, 5.12, 4.89], [11.04, 2.96, 10.01], [3.6, 9.27, 0.25], [10.88, 2.23, 4.54], [6.41, 3.63, 9.63], [6.02, 7.85, 0.68], [6.07, 7.04, 7.12], [6.28, 1.41, 7.17], [2.15, 11.01, 9.75], [7.95, 6.64, 9.3], [11.11, 10.48, 5.25], [9.0, 4.16, 8.75], [7.95, 4.74, 3.9], [9.75, 5.25, 5.76], [5.85, 10.9, 10.83], [3.98, 2.74, 5.62], [4.74, 0.69, 2.14], [5.94, 6.76, 3.93], [10.41, 6.34, 7.99], [1.39, 5.2, 9.68], [2.45, 6.69, 1.12], [5.27, 0.66, 4.68], [4.32, 5.25, 10.59], [4.12, 5.57, 5.57], [4.39, 1.71, 9.2], [10.49, 6.33, 2.58], [0.54, 8.69, 10.31], [6.49, 2.24, 0.93], [8.33, 1.19, 9.62], [4.42, 7.66, 8.95], [9.05, 3.53, 0.88], [6.77, 9.3, 8.76], [3.86, 8.31, 6.47], [3.92, 4.13, 8.25], [7.26, 4.26, 6.56], [1.1, 9.31, 7.8], [8.36, 0.46, 1.33], [2.09, 7.67, 3.87], [4.63, 9.15, 3.67], [4.34, 10.27, 8.06], [1.87, 6.45, 7.22]], "W": [[10.97, 4.48, 9.1], [4.58, 3.44, 9.76], [5.54, 8.76, 7.54], [6.33, 0.47, 1.23], [0.61, 10.42, 9.15], [4.31, 2.05, 4.03], [0.44, 5.97, 6.3]], "Zn": [[10.35, 4.9, 1.29], [1.78, 8.55, 0.6], [8.4, 10.47, 9.38], [2.69, 9.77, 6.89], [4.07, 10.6, 9.99], [6.99, 8.02, 10.25], [6.6, 6.73, 2.1], [0.91, 2.59, 2.94], [0.5, 10.92, 1.24], [3.88, 9.93, 2.13]]}}, "density": {"method": "The volume that VASP's r²SCAN+rVV10 gave after the learned potential's quench.", "known_error": "It was 4% from the measured density (root mean square) in 45 oxide glasses and dense films.", "g_per_cm3": 6.59}, "thermal_conductivity": {"method": "Calculated by the harmonic theory of Allen and Feldman, in r²SCAN+rVV10 without spin, by our plane-wave PAW DFT code. That relaxed the cell's atoms again at its volume, to 0.003 eV/Å, and found its force constants by perturbation theory, at 500 eV and Γ. They were interpolated to 4×4×4 wavevectors, with the long-ranged forces of the Born charges. A mode's diffusivity sums its couplings to the others by the heat flux, and we gave that sum's delta function a Gaussian's standard deviation of 0.97 meV, which is four spacings of the lower half of the modes. The modes have Bose–Einstein statistics, and the structure is frozen at every temperature. Anharmonicity, the long free paths of sound waves, any electrons' heat and a film's interfaces are left out.", "known_error": "It usually reads low, and it failed its check on films. For about 55 bulk oxide glasses at room temperature, it gave a median 0.8 of the measured value, and 0.65 to 1.1 for eight in ten. About a quarter of those were measured as diffusivities, which we multiplied by our own heat capacities. For 19 oxide and nitride films the median was 0.8 too, but that range was 0.5 to 1.6, and it predicted the changes between one laboratory's films no better than assuming none. In–Zn and In–Ga–Zn oxides read 0.45 to 0.75, and no oxide of Hf or Zr could be checked. Other temperatures are nearly unchecked, and the cold values can be much lower still, as Si₃N₄'s was at 100 K.", "at_300_k_w_per_m_k": 0.625, "along_x_y_and_z_at_300_k_w_per_m_k": [0.62, 0.585, 0.668], "by_temperature_w_per_m_k": {"100 K": 0.368, "150 K": 0.472, "200 K": 0.542, "250 K": 0.591, "300 K": 0.625, "400 K": 0.666, "500 K": 0.688, "600 K": 0.702}}, "dielectric_response": {"method": "Perturbation theory in r²SCAN+rVV10 by our DFT code, on a shifted 2×2×2 mesh, with the ions' part from the harmonic modes at Γ. One soft mode can dominate that part in a cell.", "known_error": "These weren't themselves checked against measurements. In 356 oxide cells both constants were a median 2% above those of a method in VASP, whose static constant erred by about 25% against measured oxides. That one was 1.6 to 1.8 times too high for five of nine films with much La or Zr, and only 0.4 to 0.6 of the four highest measured constants, those of Nb₂O₅, SrTa₂O₆, LaLuO₃ and a bismuth borate.", "electronic_dielectric_constant": 4.24, "static_dielectric_constant": 14.6, "mean_born_charges_e": {"In": 3.29, "O": -2.09, "W": 5.66, "Zn": 2.2}}, "run_times": ["r²SCAN+rVV10 relaxation, perturbation theory with a field and Allen–Feldman sums in our DFT code (103 atoms): 650 s on 16 vCPUs (AMD EPYC)."]}